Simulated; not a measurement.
{"formula": "CdO", "space_group": "P6_3mc", "property": "Bader charges", "method": {"name": "r²SCAN, with Bader's analysis of the density", "program": "our DFT code", "known_error": "In our tests on over 100 crystals, our DFT code's and VASP's mean charges of an element differed by 0.01 e in the median, and by about 0.3 e at most, in perchlorates, where our DFT code's match a calculation with all the electrons."}, "notes": ["A Bader charge is not an oxidation state: in a salt it's usually smaller, and in an alloy it also counts how the atoms share the space.", "Our own script averages the atoms' charges, and gives any maximum of the density on a bond between two like atoms of a non-metal or metalloid to those atoms.", "The remaining notes are on the crystal's structure and ground state.", "The gap of an oxide of Zn, Cd, In or tetravalent Sn in r²SCAN is often half the real one."], "caution": "The crystal's structure or ground state is in some doubt; see the notes after the results.", "values": {"mean_charges_e": {"Cd": 1.21, "O": -1.21}, "mean_basin_volumes_Å3": {"Cd": 17.6, "O": 14.9}}, "structure": {"cell": {"a": 3.652, "c": 5.626}, "sites": [["Cd", "2b", "1/3", "2/3", 0], ["O", "2b", "1/3", "2/3", 0.3947]], "relaxed_in": "r²SCAN", "starting_structure": "a calculated one from the Open Quantum Materials Database"}, "ground_state": {"method": "r²SCAN", "program": "our DFT code", "energy_above_hull_meV_per_atom": 78, "magnetic_order": "none"}, "notes_on_the_results": {"notes": ["The remaining notes are on the crystal's structure and ground state.", "The crystal's relaxation began in space group Cmc2_1 with 4 atoms in the primitive cell, and ended within 0.03 Å of the higher symmetry of space group P6_3mc.", "Started from a learned potential's guess instead, DFT relaxes the crystal into another form, with space group P6_3/mmc and 15.32 Å³ per atom, which is 30 meV per atom lower.", "The crystal lies 78 meV per atom above another structure of this formula, a measured one (COD 9006671) in space group Fm-3m."]}, "run_times": {"this_property": ["Our DFT code, r²SCAN single point with Bader charges (4 atoms, 600 k-points): 9 s on 4 vCPUs (AMD EPYC)."]}}